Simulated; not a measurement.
{"formula": "Li6Si2O7", "space_group": "P-42_1m", "property": "piezoelectric response", "method": {"name": "r²SCAN, from the Berry phases and stresses of strained cells, the Born charges and the vibrations at Γ, at 0 K", "program": "dft", "known_error": "In our tests of r²SCAN on three crystals like wurtzite, d₃₃ was 2 to 20% from the measured one, and a soft crystal's coefficients, or those whose electrons' and atoms' parts largely cancel, can be much further off."}, "notes": ["The coefficients are the independent ones of one domain, in Voigt's notation, with x along a and y in the plane of a and b. e is for a held strain, and d for a free crystal. Both change sign in the inverted crystal.", "The remaining notes are on the crystal's structure and ground state.", "The gap in r²SCAN is typically 20 to 30% too narrow, by our tests."], "caution": "Some of these results are doubtful; see the notes after them.", "structure": {"cell": {"a": 7.693, "c": 4.83}, "sites": [["Li", "4e", 0.1109, 0.6109, 0.1854], ["Li", "8f", 0.0827, 0.136, 0.2036], ["Si", "4e", 0.3558, 0.8558, 0.3212], ["O", "2c", 0, 0.5, 0.8157], ["O", "4e", 0.3692, 0.8692, 0.656], ["O", "8f", 0.0985, 0.1635, 0.7897]], "relaxed_in": "r²SCAN", "starting_structure": "a measured one from the Crystallography Open Database"}, "values": {"largest_longitudinal_e_C_per_m2": 0.0, "largest_longitudinal_d_pC_per_N": 0.0, "largest_shear_d_pC_per_N": 0.1, "size_of_hydrostatic_d_pC_per_N": 0.0, "largest_longitudinal_g_mV_m_per_N": 0.3, "largest_thickness_coupling_k2_percent": 0.0, "largest_shear_thickness_coupling_k2_percent": 0.0, "largest_clamped_film_e31f_C_per_m2": 0.01, "largest_harvesting_figure_GPa": 0.0, "e_C_per_m2": {"e14": 0.0, "e36": -0.01}, "d_pC_per_N": {"d14": 0.0, "d36": -0.1}, "elastic_constants_GPa": {"C11": 174, "C12": 76.1, "C13": 46.3, "C33": 127, "C44": 58.1, "C66": 94.8}}, "ground_state": {"method": "r²SCAN", "program": "dft", "energy_above_hull_meV_per_atom": 16, "magnetic_order": "none"}, "notes_on_the_results": {"notes": ["The longitudinal e is largest in size along (x, y, z) = (0.58, 0.58, 0.58), at 0.00 C/m². Of that, +0.02 comes from the electrons with the atoms held, and −0.02 from the atoms' shifts.", "A plate's most nearly longitudinal thickness vibration has a coupling k² of under 0.1%, however the plate is cut. A shear thickness vibration's k² is under 0.1% in any cut.", "In a film that its substrate holds in the plane, the transverse coefficient e₃₁,f, which is the charge on its faces for a stretch in the plane, is up to 0.01 C/m² in size, with the film's normal along c. The harvesting figure e₃₁,f²/ε is under 0.1 GPa.", "In size, the largest longitudinal d is 0.0 pC/N, along (x, y, z) = (0.58, 0.58, 0.58). The largest voltage coefficient g of a plate with electrodes on its faces, which is d over the free crystal's permittivity, both along its normal, is 0.3 mV m/N, along (x, y, z) = (0.58, 0.58, 0.57). The largest shear coefficient of any cut is 0.1 pC/N in size, with the field along c, and the shear in the plane normal to the field. The crystal isn't polar, so an equal pressure on all sides gives no polarisation.", "No total e here reaches 0.1 C/m², and two programs' values can differ by 0.02 C/m², so e and the figures that follow from it are rough."]}, "run_times": {"this_property": ["r²SCAN DFPT Γ-point phonons, permittivity and Born charges with their ground state (30 atoms, 45 k-points, further k-points of its own for the field's response): 2.9 min on 4 vCPUs (Intel Xeon 6975P-C).", "r²SCAN single point with Berry-phase polarisation, 3 runs (30 atoms, 80 k-points): 14 to 17 s each on 4 vCPUs (AMD EPYC), summing to 46 s.", "r²SCAN single point with Berry-phase polarisation, 2 runs (30 atoms, 80 k-points): 8 to 9 s each on 16 vCPUs (AMD EPYC).", "Together these used 19 vCPU-minutes."]}}